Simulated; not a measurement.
{"material": "amorphous SiO₂/largely crystalline HfO₂ with an oxide layer of 50% Ce and 50% Zr", "family": "dipole layers between amorphous silica and largely crystalline hafnia", "design": {"dopant": "Ce", "codopant": "Zr", "share": 50}, "added_cations_1e14_per_cm2": {"Ce": 3.63, "Zr": 3.63}, "method": "Learned potentials made this structure. NEP89 quenched the two films, and PET-MAD relaxed them, and then, with every mass set to 25 u, melted the middle of the stack at 5000 K, held it at 3200 K for 4.5 ps, cooled it to 1400 K in 9 ps and then to 100 K, and relaxed it. r²SCAN at 500 eV (PAW, Γ point, dipole correction) then relaxed it for up to 12 steps, towards 0.12 eV/Å. Atoms tagged 0 stayed where the potentials put them, and those tagged 2 moved as one body. The undoped stacks' and crystalline oxides' values were calculated beforehand in the DFT code, with the same PAW files. A threshold shift is the vacuum step of a blank, which is the same stack with a layer of HfO₂, less this stack's.", "check_against_measurements": "This method missed its check: for six elements, differences between mean shifts were 0.32 V off, where 0.25 was allowed and predicting no change gives 0.44. That supports a large change's direction, and not its size. The other quantities are unchecked. No measured shift was compared for Ce. No measured shift was compared for Zr.", "limits": "There is no silicon channel, gate metal or fixed charge, and the layer was put at the interface by hand. The potentials have no explicit long-range electrostatics. PET-MAD's energies favour large dipoles more than r²SCAN's do, so it probably exaggerates differences between layers. The slab's free faces can set its gap. The melt's height is fixed by an assumed volume for each oxide, which the added thickness mostly repeats.", "note": "This is one small glass. Its step scatters from glass to glass by 0.6 to 1.2 V, depending on the layer, so only the mean of many is a prediction. A state's shares are as the DFT code divides it among the atoms, and another division would give other shares.", "zero_of_the_shifts": "The blank only adds HfO₂ to HfO₂, which should shift nothing, yet its vacuum step lies 0.26 ± 0.05 V from that of the stack with no layer, for an unknown cause. So the zero of these shifts is unsure by about that much, and those from the blank were mostly more negative than the measured ones.", "threshold_shift_of_all_cells_V": {"mean": -0.404, "standard_error": 0.06, "cells": 124, "mean_from_the_stack_with_no_layer": -0.144}, "r2SCAN": {"vacuum_step_hafnia_less_silica_eV": -1.852, "slab_gap_eV": 1.49, "highest_filled_state_shares": {"O": 0.92, "Si": 0.0, "Hf": 0.02, "Ce": 0.04, "Zr": 0.01}, "lowest_empty_state_shares": {"O": 0.05, "Si": 0.0, "Hf": 0.0, "Ce": 0.94, "Zr": 0.0}, "threshold_shift_V": -0.072, "largest_force_left_eV_per_angstrom": 0.092, "dopants": {"Ce": {"effective_coordination_number": 5.48, "oxygen_bond_angstrom": 2.271, "share_of_its_oxygens_on_Si": 0.22, "share_of_its_oxygens_on_Hf": 0.67}, "Zr": {"effective_coordination_number": 5.03, "oxygen_bond_angstrom": 2.07, "share_of_its_oxygens_on_Si": 0.45, "share_of_its_oxygens_on_Hf": 0.65}}, "Si_O_Si_bridges": 38, "oxygens_on_one_Si": 20, "O_O_bonds": 0}, "structure_from_the_learned_potentials": {"cell_angstrom": [10.5, 10.5, 29.0], "elements": "O O O O O Si O Si O O O O Si O Si O Si O Si O O O O Si O Si Si Si O Si O O O Si O Si Si O Si Si O O Si O O Si O Si O O O O O O O Si Si O O O O Si O O O O O O Si O O Si O O O O Hf O Hf Hf Hf Hf O O O O O O O Hf O O O O O O Hf O Hf Hf O O O O O O Hf O O O O Hf O Hf O O O Hf O Hf O O O O Hf O O O O O Hf Hf Hf O O Hf Hf O O Hf O Hf Hf Hf Ce Zr O Ce O O O O Zr O O O O O O Ce Zr O O O O Zr O Ce", "tags": "111010001010100110011111111010010001111111010010001100111010000001000010112111222221212221211121221211112122112121212222221122122212111112112112111111111111111111111111", "positions_angstrom": [[3.468, 2.142, 9.538], [2.602, 7.715, 9.796], [6.323, 5.784, 11.475], [7.817, 4.798, 7.867], [2.932, 0.19, 13.891], [1.522, 1.25, 6.116], [5.402, 3.393, 7.61], [4.64, 0.647, 6.248], [6.748, 5.926, 14.178], [2.52, 8.545, 5.296], [4.258, 4.772, 9.609], [1.077, 5.396, 6.597], [4.219, 0.738, 9.247], [9.558, 6.74, 7.828], [8.636, 4.002, 6.711], [0.879, 2.662, 9.759], [3.619, 7.623, 11.084], [3.071, 0.876, 6.002], [10.462, 2.067, 8.47], [5.143, 7.782, 10.52], [1.225, 8.71, 15.493], [7.481, 6.831, 9.392], [5.349, 1.268, 13.133], [9.474, 4.503, 11.478], [7.481, 0.812, 11.381], [8.321, 6.073, 13.953], [5.924, 1.329, 11.624], [1.106, 8.886, 6.014], [10.23, 3.194, 15.127], [4.436, 5.568, 5.615], [0.708, 10.421, 5.554], [9.248, 1.317, 9.286], [4.964, 9.688, 5.614], [10.241, 6.297, 6.409], [1.336, 2.779, 5.511], [5.859, 4.794, 14.955], [2.371, 10.148, 12.427], [9.909, 0.986, 11.845], [2.269, 2.413, 10.608], [8.814, 1.612, 10.853], [3.389, 6.241, 11.981], [9.545, 5.258, 10.025], [2.011, 4.146, 6.143], [8.973, 7.578, 13.947], [1.316, 8.785, 7.64], [4.153, 4.334, 8.095], [0.351, 4.071, 12.246], [5.995, 3.208, 6.086], [0.04, 7.7, 5.631], [4.352, 5.691, 7.236], [8.691, 5.39, 12.549], [1.133, 0.935, 15.758], [7.597, 3.036, 5.98], [9.241, 5.176, 5.742], [2.984, 10.198, 9.189], [3.452, 9.394, 20.269], [6.656, 7.187, 10.751], [9.753, 3.099, 7.452], [7.607, 8.238, 11.568], [5.626, 4.54, 5.221], [3.855, 8.33, 7.535], [4.02, 8.399, 5.905], [4.667, 7.1, 5.169], [5.421, 1.825, 5.482], [1.115, 1.322, 7.661], [5.134, 0.409, 10.528], [2.792, 3.655, 7.496], [5.012, 0.698, 7.832], [2.661, 8.774, 8.558], [3.067, 4.83, 5.101], [2.208, 1.069, 11.587], [8.626, 5.834, 8.797], [5.808, 5.285, 20.212], [6.849, 3.606, 15.506], [2.203, 2.022, 23.897], [6.823, 7.727, 18.23], [5.034, 7.257, 17.255], [4.794, 8.359, 15.598], [7.452, 8.42, 23.47], [2.201, 5.833, 22.375], [0.452, 8.421, 23.473], [0.452, 3.169, 23.472], [7.453, 6.946, 22.082], [2.187, 3.408, 19.027], [0.452, 9.671, 21.888], [9.206, 5.706, 20.129], [0.453, 1.698, 22.083], [5.703, 7.275, 23.896], [0.453, 4.421, 21.89], [1.944, 5.009, 13.096], [9.2, 9.714, 23.844], [0.842, 6.641, 13.191], [4.336, 0.618, 16.129], [9.417, 10.49, 14.321], [9.201, 2.022, 23.896], [2.439, 0.186, 20.204], [3.953, 8.419, 23.474], [7.451, 1.697, 22.082], [4.064, 2.015, 14.542], [5.701, 5.833, 22.375], [2.29, 2.961, 14.116], [3.872, 5.925, 18.387], [2.264, 8.274, 20.211], [4.864, 2.846, 19.235], [2.202, 7.273, 23.899], [8.791, 8.488, 19.774], [5.701, 0.584, 22.372], [9.202, 7.273, 23.898], [5.785, 0.483, 20.29], [7.404, 2.823, 18.282], [3.95, 4.419, 21.891], [8.658, 3.582, 16.398], [7.452, 9.67, 21.887], [3.876, 4.462, 19.761], [3.95, 9.669, 21.889], [9.227, 3.102, 20.087], [2.2, 9.714, 23.847], [2.201, 0.584, 22.373], [0.452, 6.948, 22.084], [9.202, 0.585, 22.371], [5.702, 2.024, 23.897], [5.701, 4.465, 23.849], [4.806, 4.081, 13.873], [8.209, 5.195, 17.833], [7.452, 3.169, 23.473], [3.952, 1.697, 22.084], [0.319, 7.872, 18.619], [3.952, 6.946, 22.086], [7.45, 4.42, 21.89], [2.199, 4.464, 23.85], [7.631, 4.39, 19.686], [9.202, 5.834, 22.374], [6.898, 9.317, 19.739], [8.865, 1.41, 16.585], [9.301, 0.402, 20.339], [2.08, 6.925, 18.658], [0.225, 9.449, 19.83], [9.201, 4.463, 23.846], [0.792, 5.504, 17.926], [9.051, 1.538, 18.668], [5.702, 9.715, 23.846], [0.417, 4.255, 19.589], [8.882, 7.127, 18.22], [3.952, 3.169, 23.474], [9.202, 9.294, 12.524], [10.09, 10.138, 16.227], [4.751, 8.87, 19.441], [5.561, 1.419, 18.099], [0.06, 0.103, 18.2], [5.838, 2.863, 11.166], [2.801, 3.625, 11.568], [3.358, 8.969, 11.968], [3.215, 9.466, 15.724], [8.622, 3.174, 11.137], [7.372, 0.102, 18.325], [10.263, 3.14, 17.86], [3.092, 8.215, 17.43], [9.14, 5.468, 15.25], [3.71, 3.04, 16.34], [0.427, 1.701, 13.817], [0.32, 6.935, 15.073], [9.359, 8.13, 16.551], [5.235, 5.626, 16.186], [1.727, 5.386, 15.17], [0.886, 9.561, 12.617], [4.847, 4.514, 11.472], [2.092, 5.598, 20.295], [1.73, 3.504, 16.555]]}, "structure_after_r2SCAN": {"cell_angstrom": [10.5, 10.5, 29.0], "elements": "O O O O O Si O Si O O O O Si O Si O Si O Si O O O O Si O Si Si Si O Si O O O Si O Si Si O Si Si O O Si O O Si O Si O O O O O O O Si Si O O O O Si O O O O O O Si O O Si O O O O Hf O Hf Hf Hf Hf O O O O O O O Hf O O O O O O Hf O Hf Hf O O O O O O Hf O O O O Hf O Hf O O O Hf O Hf O O O O Hf O O O O O Hf Hf Hf O O Hf Hf O O Hf O Hf Hf Hf Ce Zr O Ce O O O O Zr O O O O O O Ce Zr O O O O Zr O Ce", "tags": "111010001010100110011111111010010001111111010010001100111010000001000010112111222221212221211121221211112122112121212222221122122212111112112112111111111111111111111111", "positions_angstrom": [[3.449, 2.154, 9.489], [2.498, 7.706, 9.774], [6.263, 5.812, 11.365], [7.817, 4.798, 7.867], [2.736, 0.219, 13.743], [1.522, 1.25, 6.116], [5.402, 3.393, 7.61], [4.64, 0.647, 6.248], [6.489, 5.993, 14.006], [2.52, 8.545, 5.296], [4.193, 4.783, 9.602], [1.077, 5.396, 6.597], [4.2, 0.745, 9.227], [9.558, 6.74, 7.828], [8.636, 4.002, 6.711], [0.838, 2.705, 9.732], [3.544, 7.606, 11.029], [3.071, 0.876, 6.002], [10.462, 2.067, 8.47], [5.03, 7.765, 10.371], [0.803, 8.598, 15.282], [7.455, 6.849, 9.312], [5.28, 1.264, 13.114], [9.42, 4.437, 11.425], [7.437, 0.814, 11.338], [8.073, 6.025, 13.778], [5.882, 1.34, 11.61], [1.106, 8.886, 6.014], [10.066, 3.149, 15.007], [4.436, 5.568, 5.615], [0.708, 10.421, 5.554], [9.238, 1.242, 9.2], [4.964, 9.688, 5.614], [10.241, 6.297, 6.409], [1.336, 2.779, 5.511], [5.596, 4.842, 14.764], [2.284, 10.127, 12.264], [9.874, 0.96, 11.714], [2.234, 2.417, 10.537], [8.763, 1.573, 10.738], [3.329, 6.241, 11.932], [9.532, 5.32, 10.054], [2.011, 4.146, 6.143], [8.819, 7.471, 13.681], [1.316, 8.785, 7.64], [4.153, 4.334, 8.095], [0.274, 3.98, 12.208], [5.995, 3.208, 6.086], [0.04, 7.7, 5.631], [4.352, 5.691, 7.236], [8.493, 5.159, 12.507], [0.915, 0.696, 15.599], [7.597, 3.036, 5.98], [9.241, 5.176, 5.742], [2.978, 10.194, 9.192], [2.928, 9.401, 19.939], [6.544, 7.2, 10.605], [9.753, 3.099, 7.452], [7.429, 8.296, 11.428], [5.626, 4.54, 5.221], [3.855, 8.33, 7.535], [4.02, 8.399, 5.905], [4.667, 7.1, 5.169], [5.421, 1.825, 5.482], [1.115, 1.322, 7.661], [5.093, 0.423, 10.521], [2.792, 3.655, 7.496], [5.012, 0.698, 7.832], [2.661, 8.774, 8.558], [3.067, 4.83, 5.101], [2.124, 1.054, 11.46], [8.626, 5.834, 8.797], [5.274, 5.572, 19.907], [6.588, 3.6, 15.146], [1.657, 2.05, 23.559], [6.321, 7.766, 17.908], [4.538, 7.26, 17.016], [4.215, 8.271, 15.345], [6.907, 8.447, 23.132], [1.656, 5.861, 22.037], [-0.093, 8.448, 23.135], [-0.093, 3.197, 23.134], [6.907, 6.974, 21.744], [1.867, 3.404, 18.694], [-0.094, 9.699, 21.55], [8.72, 5.675, 19.789], [-0.092, 1.726, 21.745], [5.158, 7.302, 23.558], [-0.093, 4.449, 21.552], [1.916, 4.936, 13.028], [8.655, 9.741, 23.506], [0.721, 6.513, 13.052], [4.041, 0.521, 16.01], [9.2, 10.427, 14.039], [8.656, 2.05, 23.558], [1.955, 0.211, 19.842], [3.408, 8.447, 23.136], [6.906, 1.724, 21.744], [3.9, 1.956, 14.449], [5.156, 5.861, 22.036], [2.138, 2.902, 14.079], [3.299, 5.859, 17.972], [1.729, 8.283, 19.923], [4.947, 3.2, 19.158], [1.656, 7.3, 23.561], [8.246, 8.45, 19.479], [5.156, 0.612, 22.034], [8.657, 7.3, 23.56], [5.208, 0.523, 19.912], [7.004, 2.759, 17.8], [3.405, 4.447, 21.553], [8.353, 3.543, 16.13], [6.906, 9.698, 21.548], [3.471, 4.515, 19.46], [3.405, 9.697, 21.551], [8.606, 3.098, 19.762], [1.654, 9.742, 23.509], [1.656, 0.612, 22.035], [-0.093, 6.975, 21.745], [8.657, 0.612, 22.033], [5.156, 2.051, 23.559], [5.156, 4.493, 23.511], [4.482, 4.188, 13.711], [7.71, 5.134, 17.563], [6.906, 3.196, 23.135], [3.407, 1.725, 21.746], [-0.226, 7.764, 18.35], [3.406, 6.973, 21.748], [6.904, 4.448, 21.551], [1.654, 4.492, 23.511], [6.95, 4.284, 19.321], [8.657, 5.861, 22.036], [6.376, 9.333, 19.412], [8.55, 1.339, 16.254], [8.746, 0.365, 20.013], [1.569, 6.922, 18.376], [-0.347, 9.361, 19.539], [8.656, 4.49, 23.508], [0.347, 5.437, 17.579], [8.586, 1.484, 18.346], [5.157, 9.742, 23.508], [-0.206, 4.305, 19.314], [8.325, 7.092, 17.923], [3.407, 3.196, 23.136], [9.126, 9.228, 12.283], [9.673, 10.025, 15.979], [4.266, 8.812, 19.201], [5.078, 1.526, 17.85], [-0.417, 0.022, 17.938], [5.811, 2.88, 11.181], [2.748, 3.602, 11.525], [3.334, 8.971, 11.904], [2.71, 9.486, 15.578], [8.594, 3.141, 10.935], [6.858, 0.127, 18.006], [9.885, 3.074, 17.669], [2.603, 8.294, 17.274], [8.855, 5.427, 15.107], [3.644, 2.938, 16.3], [0.294, 1.639, 13.694], [0.079, 6.78, 14.882], [8.856, 8.124, 16.294], [5.006, 5.62, 16.033], [1.588, 5.336, 15.08], [0.822, 9.476, 12.399], [4.8, 4.531, 11.443], [1.575, 5.587, 19.961], [1.49, 3.523, 16.482]]}, "run_times": ["melt and quench of 2 cells with the learned potential PET-MAD, 64 runs (168 atoms): 3,961 to 6,236 s each on 4 vCPUs (AMD EPYC, Intel Xeon).", "r²SCAN relaxation, 126 runs (168 atoms): 419 to 7,261 s each on 16 vCPUs (AMD EPYC, Intel Xeon).", "HSE06 single point, 4 runs (168 atoms): 572 to 2,660 s each on 16 vCPUs (AMD EPYC, Intel Xeon).", "r²SCAN relaxation, with no result as it passed its time limit: 21,604 s on 16 vCPUs (AMD EPYC)."]}